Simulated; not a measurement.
{"formula": "BiAlBr6", "space_group": "P-1", "property": "effective masses", "method": {"name": "r²SCAN+rVV10 without spin–orbit coupling or phonons, as the bare bands' conductivity masses, averaged over each edge's carriers at 300 K", "program": "The DFT code and BoltzTraP2 26.3.1"}, "notes": ["A carrier's mass is the harmonic mean over directions.", "The distance to the next band is the least at one k-point, among the states within 0.1 eV of the edge.", "Spin–orbit coupling on its heavy atoms can change the masses markedly.", "The remaining notes are on the crystal's structure and ground state.", "Without spin–orbit coupling, the gap in r²SCAN+rVV10 of a compound of Pb, Bi or Po can be far wider than the real one, as it is in PbTe and Bi₂Te₃.", "With spin–orbit coupling a gap in r²SCAN+rVV10 is usually too narrow, so it needn't be nearer the real one than the gap without."], "caution": "Some of these results are doubtful; see the notes after them.", "structure": {"cell": {"a": 7.604, "b": 7.715, "c": 9.662, "alpha": 103.99, "beta": 102.38, "gamma": 100.58}, "sites": [["Bi", "2i", 0.0196, 0.1968, 0.2075], ["Al", "2i", 0.2253, 0.3198, 0.6563], ["Br", "2i", 0.0869, 0.7588, 0.4597], ["Br", "2i", 0.2033, 0.9328, 0.0936], ["Br", "2i", 0.2102, 0.469, 0.1444], ["Br", "2i", 0.3194, 0.6314, 0.7926], ["Br", "2i", 0.3186, 0.1559, 0.8154], ["Br", "2i", 0.3672, 0.2589, 0.464]], "relaxed_in": "r²SCAN+rVV10", "starting_structure": "a measured one from the Crystallography Open Database"}, "values": {"electron_mass_mₑ": 0.95, "electron_masses_by_direction_mₑ": {"at 10° from [011]": 0.47, "along [1−11]": 1.7, "at 22° from [110]": 2.1}, "electron_density_of_states_mass_mₑ": 1.1, "effective_density_of_conduction_states_at_300_K_per_cm3": 3.1e+19, "conduction_bottom_at": "Γ", "distance_to_the_next_conduction_band_eV": 0.29, "hole_mass_mₑ": 5.2, "hole_masses_by_direction_mₑ": {"at 5° from [011]": 2.4, "at 10° from [01−1]": 9.4, "at 5° from the normal to the bc plane": 19}, "hole_density_of_states_mass_mₑ": 7.5, "effective_density_of_valence_states_at_300_K_per_cm3": 5.2e+20, "valence_top_at": "Γ", "distance_to_the_next_valence_band_eV": 0.0}, "ground_state": {"method": "r²SCAN+rVV10", "program": "dft", "energy_above_hull_meV_per_atom": 1, "magnetic_order": "none"}, "notes_on_the_results": {"on_the_method": {"known_error": "We have no test on bands as narrow as its holes', whose masses depend strongly on the functional, and whose real carriers often hop as small polarons."}}, "run_times": {"this_property": ["r²SCAN+rVV10 single point with band energies, 5 runs (16 atoms, 18 k-points): from 14 s (bands at 61 k-points) to 22 s (bands at 320 k-points) on 16 vCPUs (AMD EPYC), summing to 93 s.", "BoltzTraP2, band interpolation and Boltzmann transport (16 atoms, 10 bands, 592 irreducible k-points): 7 s on 4 vCPUs (AMD EPYC).", "Together these used 25 vCPU-minutes."]}}